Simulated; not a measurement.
{"formula": "Ca2ScNbO6", "space_group": "C2/m", "property": "elastic stiffness", "method": {"name": "r²SCAN, from the stresses under strains of about 1% with the atoms relaxed, at 0 K", "program": "dft", "known_error": "In our tests of r²SCAN on semiconductors and insulators without moments, the bulk modulus was typically 6% from the measured one (167 crystals), and the shear modulus 4%, mostly too high (57)."}, "notes": ["The constants are the independent ones, in Voigt's notation, with x along a and y in the plane of a and b.", "The first three moduli are a polycrystal's, as Hill's means of Reuss's and Voigt's bounds, and they give the sound speeds and the Debye temperature. The hydrostatic bulk modulus is a single crystal's, in the limit of zero pressure. The minimum conductivity is Cahill's estimate of what vibrations alone would carry in the same solid fully disordered, at high temperature, and isn't the crystal's.", "An elastically stable crystal can still have unstable vibrations.", "The remaining notes are on the crystal's structure and ground state.", "In a wide-gap oxide of Ti, V, Nb, Ta, Mo or W, the gap in r²SCAN is typically 0 to 15% below the measured edge of absorption, by our tests."], "caution": "The crystal's structure or ground state is in some doubt; see the notes after the results.", "structure": {"cell": {"a": 9.614, "b": 5.618, "c": 5.579, "beta": 125.16}, "sites": [["Ca", "4i", 0.2494, 0, 0.7284], ["Sc", "2a", 0, 0, 0], ["Nb", "2d", 0, 0.5, 0.5], ["O", "4i", 0.2585, 0, 0.1526], ["O", "8j", 0.0588, 0.2546, 0.316]], "relaxed_in": "r²SCAN", "starting_structure": "a calculated one from the Alexandria database"}, "values": {"bulk_modulus_GPa": 168, "shear_modulus_GPa": 92.0, "young_modulus_GPa": 233, "poisson_ratio": 0.27, "elastically_stable": true, "elastic_constants_GPa": {"C11": 298, "C12": 85.1, "C13": 124, "C22": 290, "C23": 110, "C33": 301, "C44": 93.6, "C55": 101, "C66": 79.7, "C15": -0.4, "C25": -17.2, "C35": -21.8, "C46": -0.8}, "density_g_per_cm3": 4.23, "hydrostatic_bulk_modulus_GPa": 167, "bulk_modulus_bounds_GPa": [167, 170], "shear_modulus_bounds_GPa": [91.2, 92.8], "universal_anisotropy_index": 0.1, "bulk_over_shear_modulus": 1.83, "young_moduli_along_x_y_z_GPa": [240, 243, 226], "linear_compressibilities_along_x_y_z_per_TPa": [2.0, 2.24, 1.74], "longitudinal_sound_speed_km_per_s": 8.29, "transverse_sound_speed_km_per_s": 4.66, "mean_sound_speed_km_per_s": 5.19, "debye_temperature_K": 669, "minimum_lattice_thermal_conductivity_W_per_m_K": 1.8}, "ground_state": {"method": "r²SCAN", "program": "dft", "energy_above_hull_meV_per_atom": 23, "magnetic_order": "none"}, "notes_on_the_results": {"notes": ["The remaining notes are on the crystal's structure and ground state.", "The crystal lies 23 meV per atom above another structure of this formula, one from the Materials Project in space group P2_1/c."]}, "run_times": {"this_property": ["r²SCAN relaxation in a fixed cell for the elastic constants, 9 runs (10 atoms, 144 k-points): from 6 s (1 step) to 12 s (4 steps) on 16 vCPUs (AMD EPYC), summing to 79 s."]}}